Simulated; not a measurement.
{"formula": "TlAg2AsSe4", "space_group": "I222", "property": "electric field gradients and quadrupole couplings", "method": {"name": "r²SCAN+rVV10", "program": "dft", "known_error": "In our tests on 74 crystals, 83 quadrupole couplings of various elements lay typically 10% from the measured ones, and within 25% four times in five, though small ones can be far off."}, "notes": ["The gradients are for atoms at rest. Vzz is the tensor's principal value of largest size. A coupling is the size of eQVzz/h, for the isotope's tabulated quadrupole moment Q (Stone, IAEA, INDC(NDS)-0833, 2021).", "Spin–orbit coupling is left out, which can move the gradients at and beside Tl. In our tests it moved some heavy elements' by next to nothing, and Bi's in Bi₂Se₃ by over half.", "We haven't compared a gradient at Tl with measurement, so the known error doesn't cover it.", "The remaining notes are on the crystal's structure and ground state.", "r²SCAN+rVV10 puts Cu's and Ag's filled d levels too high, so such a compound's gap is typically 0.6 to 1.1 eV too narrow, and can close."], "caution": "Some of these results are doubtful; see the notes after them.", "structure": {"cell": {"a": 7.057, "b": 7.158, "c": 8.173}, "sites": [["Tl", "2a", 0, 0, 0], ["Ag", "4j", 0, 0.5, 0.1878], ["As", "2c", 0, 0, 0.5], ["Se", "8k", 0.1938, 0.1967, 0.3438]], "relaxed_in": "r²SCAN+rVV10", "starting_structure": "a calculated one from the Alexandria database"}, "values": {"sites": {"Tl": {"Vzz_1e21_V_per_m2": -1.59, "asymmetry": 0.93}, "Ag": {"Vzz_1e21_V_per_m2": -11.1, "asymmetry": 0.47}, "As": {"Vzz_1e21_V_per_m2": -0.99, "asymmetry": 0.5, "Vzz_axis": "along a", "isotope": "75As", "quadrupole_coupling_size_MHz": 7.48, "highest_NQR_line_MHz": 3.89}, "Se": {"Vzz_1e21_V_per_m2": 45.8, "asymmetry": 0.37}}}, "ground_state": {"method": "r²SCAN+rVV10", "program": "dft", "energy_above_hull_meV_per_atom": 23, "magnetic_order": "none"}, "notes_on_the_results": {"notes": ["By Löwdin's projections, As's p orbital along the axis of Vzz holds 0.96 electrons, and the two across it 0.96 each on average. These counts move charge from anions to cations, so they compare only between sites with like neighbours, and to about 0.03 electron. In our tests an imbalance of under 0.2 electron followed the gradient poorly.", "At Tl, Ag and Se, a coarser mesh of k-points may change the gradient by up to a quarter, or by 0.04 × 10²¹ V/m² where it is small.", "Where the asymmetry is near 1, Vzz's sign and axis say little."]}, "run_times": {"this_property": ["r²SCAN+rVV10 single point with electric field gradients, 2 runs (8 atoms): 30 s (10×10×10 k-mesh) and 54 s (2,000 k-points) on 16 vCPUs (Intel Xeon).", "r²SCAN+rVV10 single point (8 atoms, 432 k-points): 87 s on 4 vCPUs (Intel Xeon).", "Together these used 28 vCPU-minutes."]}}